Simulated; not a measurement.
{"title": "Cl* + H* → HCl(g), at neighbouring atoms of two dimers in one row (Ge–Cl and Ge–H) on otherwise H-covered Ge(001)-2×1, with one P atom as the first atom's partner in its dimer", "sort": "recombinative desorption", "process": "epitaxy on Ge from the vapour, or its doping, pretreatment or contamination", "equation": "Cl* + H* → HCl(g)", "surface": "H-covered Ge(001)-2×1, with one P atom as the first atom's partner in its dimer: rows of dimers, eight to a cell. Each dangling bond bears H, except on P and at the reacting site. The site is neighbouring atoms of two dimers in one row (Ge and Ge), of which the first bears Cl and the second H. In the equation, * marks a group on the surface.", "series": [{"series": "recombinative desorption, as the crystal changes (reaction: Cl* + H* → HCl(g); face: (001)-2×1; cover of the other sites: H; site: neighbouring atoms of two dimers in one row; a guest atom: with one P atom as the first atom's partner in its dimer)", "what_changes": "the crystal", "here": "Ge, at neighbouring atoms of two dimers in one row (Ge–Cl and Ge–H)"}, {"series": "recombinative desorption, as a guest atom changes (reaction: Cl* + H* → HCl(g); crystal: Ge; face: (001)-2×1; cover of the other sites: H; at neighbouring atoms of two dimers in one row (Ge–Cl and Ge–H))", "what_changes": "a guest atom", "here": "with one P atom as the first atom's partner in its dimer"}, {"series": "recombinative desorption, as the reaction changes (crystal: Ge; face: (001)-2×1; cover of the other sites: H; site: neighbouring atoms of two dimers in one row; a guest atom: with one P atom as the first atom's partner in its dimer)", "what_changes": "the reaction", "here": "Cl* + H* → HCl(g), at neighbouring atoms of two dimers in one row (Ge–Cl and Ge–H)"}, {"series": "recombinative desorption, as the cover of the other sites changes (reaction: Cl* + H* → HCl(g); crystal: Ge; face: (001)-2×1; a guest atom: with one P atom as the first atom's partner in its dimer; at neighbouring atoms of two dimers in one row (Ge–Cl and Ge–H))", "what_changes": "the cover of the other sites", "here": "H"}], "method": {"slab": "The slab has 7 atomic layers, and was built at the bulk's r²SCAN+rVV10 lattice constants. Its lowest two layers are held, as is the underside's ending of H. The top's reconstruction and cover were chosen, and weren't tested against others. For this record DFT relaxed all but the 64 held atoms of the slab's 159 (Ge₁₁₁PH₄₆Cl), in a periodic cell of 16.00 by 16.00 Å at 90° (2.56 nm²) that is 25 Å high.", "dft": "Plane-wave PAW DFT in our DFT code, with a cutoff of 510 eV (around which the plane waves fade out), the single k-point (0.25, 0.25), Gaussian smearing of 0.02 eV and a dipole correction. Each gas is one molecule in a box, at the same cutoff. Structures were converged on r²SCAN+rVV10's own forces, to 0.03 eV/Å unless a doubt says otherwise, by our optimiser, in which a learned potential only chooses the next point. Each energy is then a single point with a search for lower electronic states, magnetic ones included. The values in HSE06-D3(BJ), rev-vdW-DF2 and RPBE are such single points on r²SCAN+rVV10's structures, and not those methods' own minima or saddles. RPBE has no dispersion term, so can put a state that dispersion binds, as it does a large adsorbed molecule, far too high. The values on a finer k-mesh are single points on the same structures. VASP 6.6.1 repeated r²SCAN+rVV10's single points, with its own PAW datasets and a cutoff of 600 eV.", "search": "Paths were searched with the potential PET-MAD (PET-MAD-S 1.6, learned from r²SCAN without spin), with D3(BJ) added. From 1 choice of reacting atoms it relaxed 95 poses with the bonds half made, tried to climb from 1 of them to saddles, and drove the bonds from 10 other starts, and found 11 paths, repeats included. 2 of the lowest paths were then tried in DFT. The record gives one that runs downhill from the gas if there is one, and otherwise the lowest, preferring those without side reactions. A lower path, or another reaction altogether, may exist.", "zero_point_terms": "They are harmonic, from the vibrations of 10 atoms at and around the reacting bonds, with all the others held. Each is for r²SCAN+rVV10's own states, and needn't suit a method whose value is between others."}, "known_errors": ["This sort of step missed our check against measurements. Against 6 measured barriers to the desorption of H₂ from Si, Ge and diamond, and of HCl and HBr from Ge, with zero-point terms added and the lowest of our mechanisms for each, r²SCAN+rVV10 was off by 0.33 eV on average (15% of their mean size), and too high in 4. On the same structures the error was 0.34 eV (15%) in HSE06-D3(BJ), 0.43 eV (19%) in rev-vdW-DF2, 0.49 eV (21%) in RPBE. Of 8 differences over 0.3 eV between those cases, r²SCAN+rVV10 had the right sign in 8, and was off by 0.63 eV (39%) on average. Most of the references rest on desorption peaks with an assumed prefactor, and are uncertain by about 15%. The largest misses, on diamond, are each for one mechanism. ", "In 94 random steps of this kind, a second search with two to four times the tries found a path more than 0.1 eV lower, or one with no barrier, in 6, where barriers averaged 1.0 eV. Six slower ones hadn't ended, and neither search can find a mechanism that wasn't among its routes.", "On our structures, mostly of non-metals, VASP's single points repeated 133 of r²SCAN+rVV10's barriers to 0.008 eV on average (1% of their mean size), and 159 reaction energies to 0.012 eV (1%). A finer k-mesh moved such values by under 0.01 eV on average (under 1%), and by 0.17 eV at most.", "Energies are electronic ones, extrapolated to no smearing, with no zero-point, thermal or entropy terms and no spin–orbit coupling. They hold for this slab and coverage, and the slab's size wasn't varied for this case."], "reacting_bonds": {"site_and_mechanism": "the two groups join and leave", "bonds_to_form": ["Cl159–H158"], "bonds_to_break": ["Ge15–H158"], "bonds_free_to_break_or_stay": ["Ge11–Cl159"]}, "outcome": "No saddle was found. The path rose to a shallow minimum 1.88 eV above its start. So as far as it was followed, the step needs only the rise to the products apart. The rest of the way to the gas wasn't calculated.", "values": [{"quantity": "rise with no saddle", "definition": "The energy of the products apart less that of the surface before the step. r²SCAN+rVV10 found no saddle on the way. The other methods didn't test for one.", "eV": {"r²SCAN+rVV10": 2.25, "HSE06-D3(BJ)": 2.24, "rev-vdW-DF2": 1.82, "RPBE": 1.54, "r²SCAN+rVV10 on a finer k-mesh": 2.25, "r²SCAN+rVV10 in VASP": 2.24}, "agreement": "The slab's 3 methods with dispersion span 0.43 eV, or 19% of r²SCAN+rVV10's value.", "zero_point_term_to_add_eV": {"r²SCAN+rVV10": -0.06}}, {"quantity": "reaction energy", "definition": "The energy of the products apart less that of the surface before the step. It's negative where the step releases energy. The surface after is the lowest of 3 relaxed forms.", "eV": {"r²SCAN+rVV10": 2.25, "HSE06-D3(BJ)": 2.24, "rev-vdW-DF2": 1.82, "RPBE": 1.54, "r²SCAN+rVV10 on a finer k-mesh": 2.25, "r²SCAN+rVV10 in VASP": 2.24}, "agreement": "The slab's 3 methods with dispersion agree on the sign, and span 0.43 eV, or 19% of r²SCAN+rVV10's value. RPBE, without dispersion, has the same sign as r²SCAN+rVV10.", "zero_point_term_to_add_eV": {"r²SCAN+rVV10": -0.06}}, {"quantity": "reaction energy before anything leaves", "definition": "The energy of the path's end less that of the surface before the step.", "eV": {"r²SCAN+rVV10": 1.88, "HSE06-D3(BJ)": 1.83, "rev-vdW-DF2": 1.51, "RPBE": 1.54, "r²SCAN+rVV10 on a finer k-mesh": 1.88, "r²SCAN+rVV10 in VASP": 1.87}, "agreement": "The slab's 3 methods with dispersion agree on the sign, and span 0.37 eV, or 20% of r²SCAN+rVV10's value. RPBE, without dispersion, has the same sign as r²SCAN+rVV10.", "zero_point_term_to_add_eV": {"r²SCAN+rVV10": -0.03}}, {"quantity": "desorption energy of what leaves", "definition": "The energy of the products apart less that of the path's end. It includes the surface's relaxation afterwards, and no barrier to it was searched for.", "eV": {"r²SCAN+rVV10": 0.37, "HSE06-D3(BJ)": 0.41, "rev-vdW-DF2": 0.31, "RPBE": 0.0, "r²SCAN+rVV10 on a finer k-mesh": 0.37, "r²SCAN+rVV10 in VASP": 0.37}, "agreement": "The slab's 3 methods with dispersion agree on the sign, and span 0.10 eV, or 27% of r²SCAN+rVV10's value.", "zero_point_term_to_add_eV": {"r²SCAN+rVV10": -0.03}}], "states": {"about": "All of these are r²SCAN+rVV10's, unless a key names another method. An atom's number is its place in the cell, and a bonded neighbour is any atom within about 1.3 times the sum of the covalent radii, which at a saddle can be a mere contact. Energies count from the surface before the step, with any arriving gas far away. Stiff vibrations are the harmonic ones above 1300 cm⁻¹, of the atoms around the reacting bonds alone. Bader's charges are left out where their basins were doubtful, and on a slab with covalent bonds between like atoms, where their signs can mislead. Löwdin's are on another scale, and are too positive by the electrons that their orbitals miss, as their mean shows. A slab's gap and edges are those of the whole thin slab at its k-points, surface states and underside included, so they aren't the material's own. Those points omit Γ, so they can overstate even the slab's gap, and serve only to compare states. Where a molecule has no bound empty level, its LUMO is a state of its box. The dipole is the whole cell's, and is positive where its positive end is on top.", "in_order": [{"state": "the surface before the step", "is": "a minimum", "energy_eV": 0.0, "lengths_Å": {"Cl159–H158": 4.01, "Ge15–H158": 1.54, "Ge11–Cl159": 2.19}, "stiff_vibrations_per_cm": [2057, 2069], "bonded_neighbours_Å": {"Ge11": "Cl159 2.19, P12 2.42, Ge23 2.46, Ge27 2.46", "Ge15": "H158 1.54, Ge27 2.44, Ge31 2.45, Ge16 2.49", "H158": "Ge15 1.54", "Cl159": "Ge11 2.19"}, "loewdin_charges_e": {"Ge11": 0.37, "Ge15": 0.1, "H158": -0.01, "Cl159": -0.28, "mean of all atoms": 0.03}, "gap_eV": {"r²SCAN+rVV10": 1.75, "HSE06-D3(BJ)": 2.15}, "band_edges_from_the_vacuum_eV": {"r²SCAN+rVV10": {"highest_filled": -5.32, "lowest_empty": -3.57}, "HSE06-D3(BJ)": {"highest_filled": -5.5, "lowest_empty": -3.36}}, "dipole_e_Å": -0.12}, {"state": "the path's start", "is": "a minimum", "energy_eV": 0.0, "lengths_Å": {"Cl159–H158": 4.01, "Ge15–H158": 1.54, "Ge11–Cl159": 2.19}}, {"state": "the path's end", "is": "a minimum", "energy_eV": 1.88, "lengths_Å": {"Cl159–H158": 1.33, "Ge15–H158": 2.32, "Ge11–Cl159": 3.93}, "stiff_vibrations_per_cm": [2036, 2246], "bonded_neighbours_Å": {"Ge11": "P12 2.35, Ge27 2.44, Ge23 2.45", "Ge15": "Ge27 2.50, Ge31 2.51, Ge16 2.55", "H158": "Cl159 1.33", "Cl159": "H158 1.33"}, "loewdin_charges_e": {"Ge11": 0.28, "Ge15": -0.13, "H158": 0.22, "Cl159": -0.23, "mean of all atoms": 0.03}, "gap_eV": {"r²SCAN+rVV10": 1.04, "HSE06-D3(BJ)": 1.41}, "dipole_e_Å": -0.1}, {"state": "the surface after the step", "is": "a minimum", "stiff_vibrations_per_cm": [2026], "bonded_neighbours_Å": {"Ge11": "P12 2.34, Ge27 2.44, Ge23 2.45", "Ge15": "Ge27 2.51, Ge31 2.53, Ge16 2.57"}, "loewdin_charges_e": {"Ge11": 0.26, "Ge15": -0.09, "mean of all atoms": 0.03}, "gap_eV": {"r²SCAN+rVV10": 1.0, "HSE06-D3(BJ)": 1.35}, "band_edges_from_the_vacuum_eV": {"r²SCAN+rVV10": {"highest_filled": -5.11, "lowest_empty": -4.11}, "HSE06-D3(BJ)": {"highest_filled": -5.25, "lowest_empty": -3.9}}, "dipole_e_Å": 0.05}, {"state": "the leaving gas", "is": "a molecule of HCl", "lengths_Å": {"Cl159–H158": 1.28}, "stiff_vibrations_per_cm": [2971], "bonded_neighbours_Å": {"H158": "Cl159 1.28", "Cl159": "H158 1.28"}, "loewdin_charges_e": {"H158": 0.28, "Cl159": -0.19, "mean of all atoms": 0.05}, "homo_lumo_gap_eV": {"r²SCAN+rVV10": 7.77, "HSE06-D3(BJ)": 8.29}}]}, "structures": {"about": "Positions in Å of the reacting groups and the atoms that hold them, with the vacuum along +z. The slab is periodic in its plane, so two bonded atoms may be printed a cell apart. The minima and saddles are r²SCAN+rVV10's.", "the path's start": "Ge11 8.94 8.00 15.19; P12 11.35 8.00 15.40; Ge15 8.77 12.00 15.34; Ge16 11.27 11.94 15.32; Ge23 8.14 5.97 14.05; Ge27 8.14 10.03 14.05; Ge31 8.13 14.00 14.08; H158 8.22 11.98 16.77; Cl159 8.24 8.00 17.27", "the path's end": "Ge11 8.99 8.10 14.82; P12 11.28 8.01 15.33; Ge15 8.65 12.04 15.73; Ge16 11.18 11.96 15.39; Ge23 8.11 5.95 14.04; Ge27 8.14 10.25 14.06; Ge31 8.14 13.91 14.14; H158 7.22 10.67 16.95; Cl159 6.39 9.69 17.29"}, "run_times": ["relaxations with the learned potential PET-MAD and D3(BJ) (159 atoms): 52 s on 8 vCPUs (AMD EPYC).", "search for the step's paths with the learned potential PET-MAD and D3(BJ) (159 atoms): 1,160 s on 16 vCPUs (AMD EPYC).", "r²SCAN+rVV10 relaxation in our DFT code, with the learned potential PET-MAD choosing the steps, 7 runs (157 to 159 atoms): 132 to 599 s each on 16 vCPUs (AMD EPYC, Intel Xeon).", "r²SCAN+rVV10 single point in our DFT code, with a search for lower electronic states, 8 runs (157 to 159 atoms): 284 to 964 s each on 16 vCPUs (AMD EPYC, Intel Xeon).", "r²SCAN+rVV10 search for saddles and their ends in our DFT code, with the learned potential PET-MAD choosing the steps (159 atoms): 13,223 s on 16 vCPUs (AMD EPYC).", "r²SCAN+rVV10 relaxation of a molecule in our DFT code, with the learned potential PET-MAD choosing the steps (2 atoms): 14 s on 8 vCPUs (AMD EPYC).", "r²SCAN+rVV10 single point of a molecule in our DFT code, with a search for lower electronic states, 2 runs (2 atoms): 21 to 22 s each on 8 vCPUs (AMD EPYC, Intel Xeon).", "rev-vdW-DF2 single point of a molecule in our DFT code, with a search for lower electronic states (2 atoms): 20 s on 8 vCPUs (AMD EPYC).", "RPBE single point of a molecule in our DFT code, with a search for lower electronic states (2 atoms): 14 s on 8 vCPUs (AMD EPYC).", "HSE06-D3(BJ) single point of a molecule in our DFT code, with a search for lower electronic states (2 atoms): 23 s on 8 vCPUs (AMD EPYC).", "rev-vdW-DF2 single point in our DFT code, with a search for lower electronic states (159 atoms): 213 s on 16 vCPUs (AMD EPYC).", "RPBE single point in our DFT code, with a search for lower electronic states (159 atoms): 190 s on 16 vCPUs (AMD EPYC).", "HSE06-D3(BJ) single point in our DFT code, with a search for lower electronic states (159 atoms): 35 s on one H200.", "r²SCAN+rVV10 single point in our DFT code, with a search for lower electronic states (159 atoms): 556 s on 60 vCPUs (AMD EPYC).", "rev-vdW-DF2 single points on 2 structures in our DFT code, with a search for lower electronic states (159 atoms): 503 s on 16 vCPUs (AMD EPYC).", "RPBE single points on 2 structures in our DFT code, with a search for lower electronic states (159 atoms): 329 s on 16 vCPUs (AMD EPYC).", "HSE06-D3(BJ) single points on 2 structures in our DFT code, with a search for lower electronic states (159 atoms): 66 s on one H200.", "r²SCAN+rVV10 single points on 2 structures in our DFT code, with a search for lower electronic states (159 atoms): 635 s on 60 vCPUs (AMD EPYC).", "r²SCAN+rVV10 force constants by finite differences in our DFT code, 3 runs (157 to 159 atoms): 2,024 to 2,095 s each on 16 vCPUs (AMD EPYC).", "r²SCAN+rVV10 force constants by finite differences in our DFT code (2 atoms): 32 s on 8 vCPUs (AMD EPYC)."]}